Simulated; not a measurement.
{"formula": "Li3CoMnO6", "space_group": "C2", "property": "magnetic ground state among collinear orders", "method": {"name": "r²SCAN+U (U = 2.3 eV on Co and 1.7 eV on Mn)", "program": "dft", "known_error": "On oxides and halides with a U in our tests, it told rightly whether a magnet has a net moment or is an antiferromagnet in 158 of 184, missed measured ordered moments by 0.3 μB on average, and gave an order to 10 of 11 that really have none. Its competing phases and elements may have used any of our builds. Put on one zero, their energies agreed within 0.13 meV per atom in nine of ten, but about one magnetic run in fifty ended in another state."}, "notes": ["The moments are spins alone, and a site's is that within a sphere whose radius is about 0.4 of its atom's shortest bond.", "A label such as O1 counts that element's sites, in the structure's order.", "In our tests on oxides, the gap in r²SCAN with a U missed measured ones by 0.5 eV on average, and was about as often too wide as too narrow."], "caution": "Some of these results are doubtful; see the notes after them.", "values": {"magnetic_order": "ferrimagnetic", "kind_of_order_is_decided_in_this_method": false, "net_moment_μB_per_formula_unit": 1.0, "magnetisation_T": 0.12, "site_moments_μB": {"Co": -1.53, "Mn": 2.55, "O1": -0.04, "O3": -0.08}, "list_of_orders": [{"order": "the ground state's order (spins opposed in all of the Co–Mn pairs at 2.80 Å, all at 2.84 Å, all at 5.05 Å and none of the Co–Co pairs at 5.05 Å)", "energy_meV_per_magnetic_atom": -46}, {"order": "spins opposed in all of the Co–Mn pairs at 2.80 Å, all at 2.84 Å, none at 5.05 Å and all of the Co–Co pairs at 5.05 Å", "energy_meV_per_magnetic_atom": -46}, {"order": "spins opposed in all of the Co–Mn pairs at 2.80 Å, none at 2.84 Å, none at 5.05 Å and all of the Co–Co pairs at 5.05 Å", "energy_meV_per_magnetic_atom": -29}, {"order": "parallel spins", "energy_meV_per_magnetic_atom": 0}]}, "structure": {"cell": {"a": 4.922, "b": 8.387, "c": 5.053, "beta": 108.66}, "sites": [["Li", "2a", 0, 0, 0], ["Li", "2a", 0, 0.3237, 0], ["Li", "2b", 0, 0.8407, 0.5], ["Co", "2b", 0, 0.1764, 0.5], ["Mn", "2b", 0, 0.5156, 0.5], ["O", "4c", 0.2032, 0.3465, 0.7162], ["O", "4c", 0.2368, 0.1653, 0.2814], ["O", "4c", 0.2435, 0.0266, 0.7111]], "relaxed_in": "r²SCAN+U (U = 2.3 eV on Co and 1.7 eV on Mn)", "starting_structure": "a calculated one from the Open Quantum Materials Database"}, "ground_state": {"method": "r²SCAN+U", "program": "dft", "energy_above_hull_meV_per_atom": 136}, "notes_on_the_results": {"notes": ["By their coarse meshes of k-points, the list's energies can be several meV off.", "The magnetic order is undecided, since the lowest states are too close to rank with confidence. One of them has opposed spins and no net moment, and the values are for another. Spins are opposed in all of the Co–Mn pairs at 2.81 Å and in all at 2.84 Å.", "This is the lowest state found from 18 collinear starts. The list's distances and energies, per Co or Mn atom, are from rougher runs with fewer k-points, on the structure relaxed from parallel spins. With the two compared states relaxed and with the full k-points, this state lies 52 meV per Co or Mn atom below parallel spins. The gap depends on the order: in r²SCAN+U and on the same k-points, another state, with opposed spins and no net moment, has a gap that is 0.24 eV wider. The list leaves out further states, from −29 up.", "The electrons with a U may settle in several states, and this is the lowest that a search found in this cell."]}}